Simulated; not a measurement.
{"formula": "Zr3Fe5P4", "space_group": "Pm", "property": "plasma frequency and Fermi velocity", "method": {"name": "r²SCAN", "program": "The DFT code and BoltzTraP2 26.3.1", "known_error": "In our tests on 28 metals, its plasma frequencies missed the measured ones by 13% in the median and were mostly too high, most of all in the magnets Fe and FeSn, at 1.7 and 2.6 times the measured."}, "notes": ["BoltzTraP2 interpolated the bands from 476 irreducible k-points. The sums over the Fermi surface are at 300 K, without spin–orbit coupling. The plasma frequency is Drude's, unscreened. All electrons are taken to have one mean free path λ, which isn't calculated. Correlations that make electrons heavier are left out.", "These are the figures of the magnetic order that is given, and can change much with that order.", "The remaining notes are on the crystal's structure and ground state.", "r²SCAN puts the magnetic metals Cr, Fe and Co too low in energy beside many of their compounds, so one that has been made can seem unstable, most of all where that element is among its competing phases.", "In square sheets of Fe in tetrahedra, r²SCAN gives moments that are too large, and often a gap. Real crystals with such sheets are mostly metals, with smaller moments or, as in FeSe and LiFeAs, no magnetic order.", "r²SCAN can give a metal moments that are too large, or that the real one lacks, and can choose the wrong order."], "caution": "The crystal's structure or ground state is in some doubt; see the notes after the results.", "structure": {"cell": {"a": 6.251, "b": 3.671, "c": 7.18, "beta": 92.26}, "sites": [["Zr", "1a", 0, 0, 0], ["Zr", "1a", 0.4882, 0, 0.8477], ["Zr", "1b", 0.5467, 0.5, 0.4809], ["Fe", "1a", 0.3802, 0, 0.2255], ["Fe", "1a", 0.8868, 0, 0.6025], ["Fe", "1b", 0.0504, 0.5, 0.3319], ["Fe", "1b", 0.152, 0.5, 0.7164], ["Fe", "1b", 0.6696, 0.5, 0.1137], ["P", "1a", 0.242, 0, 0.5196], ["P", "1a", 0.7502, 0, 0.2866], ["P", "1b", 0.3041, 0.5, 0.0658], ["P", "1b", 0.7872, 0.5, 0.804]], "relaxed_in": "r²SCAN", "starting_structure": "a guess, made by putting other elements into another crystal's structure, and relaxing or resizing it with learned potentials"}, "values": {"plasma_frequency_eV": 1.28, "rms_fermi_velocity_1e5_m_per_s": 1.5, "resistivity_times_mean_free_path_1e-16_ohm_m2": 48.1, "lowest_plasma_frequency_eV": 0.71, "highest_plasma_frequency_eV": 1.69, "resistivity_times_mean_free_path_along_best_axis_1e-16_ohm_m2": 29.8, "resistivity_times_mean_free_path_along_worst_axis_1e-16_ohm_m2": 141}, "ground_state": {"method": "r²SCAN", "program": "dft", "energy_above_hull_meV_per_atom": 70, "magnetic_order": "antiferromagnetic", "kind_of_order_is_decided_in_this_method": false}, "notes_on_the_results": {"notes": ["The plasma frequency is 1.69 eV along a, 1.26 along b and 0.71 normal to the ab plane, with a root mean square of 1.28. On their own k-mesh, these sums have 0.39 states per eV and atom at the Fermi level.", "The resistivity times λ is 29.8 × 10⁻¹⁶ Ω m² along a, 46.1 along b and 141 normal to the ab plane, with a harmonic mean of 48.1.", "The remaining notes are on the crystal's structure and ground state.", "The magnetic order is undecided, since the lowest states are too close to rank with confidence.", "Against the structure on which the magnetic orders were first compared, the lowest one's relaxation strains the crystal by up to 1.4% and shifts atoms by up to 0.10 Å."]}, "run_times": {"this_property": ["r²SCAN single point with band energies, 6 runs (24 atoms, 288 k-points, spin-polarised): from 91 s (bands at 65 k-points) to 5.2 min (bands at 320 k-points) on 16 vCPUs (AMD EPYC), summing to 22 min.", "BoltzTraP2, band interpolation and Boltzmann transport, 3 runs (24 atoms, 18 bands): from 3 s (65 irreducible k-points) to 5 s (476 irreducible k-points) on 4 vCPUs (AMD EPYC), summing to 11 s.", "Together these used 5.9 vCPU-hours."]}}